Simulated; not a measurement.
{"step": "Ti(CH3)CpCl2* → TiCpCl2* + CH3*", "abbreviations": {"Cp": "cyclopentadienyl, C5H5"}, "face": "Al₃Ti(110)", "about": "Part of a network of reactions for the thermal atomic layer deposition of Al3Ti on itself. The slab was cut from the crystal at rev-vdW-DF2's lattice (a = 3.833, c = 8.610 Å), and is 8.1 Å thick, with its lowest 57% of atoms held and Al outermost. In rev-vdW-DF2 it had the lowest surface energy of 23 endings of 9 low-index faces that aren't polar, each in its smallest cell, at chemical potentials midway between those of the film's equilibria with its two neighbouring solids. In rev-vdW-DF2's tests of this slab with Cl, CO and an adatom, a finer k-mesh than the energies' moved an energy of adsorption by up to 0.03 eV (1.9%), a wider cell (where the site was the same) by 0.007 eV (0.5%), and more held layers by 0.07 eV (4.5%), where the percentages are of those energies' mean size.", "method": "Plane-wave PAW DFT in our DFT code. rev-vdW-DF2 made the structures and vibrations, from starts that learned potentials proposed, and r²SCAN+rVV10, optB88-vdW and RPBE are single points on those structures. optB88-vdW is close kin to rev-vdW-DF2, so their agreement shows little, and RPBE has no dispersion, so it binds large fragments too weakly. A star marks what is adsorbed. Each fragment is alone in its cell on a clean face, where a film that grows is crowded and rough. Energies are electronic, with no zero-point energy unless they say so. The slab is Al66Ti18, with its lowest 48 atoms held, in a cell of 1.40 nm² by 27.5 Å, with a dipole correction. Its k-mesh is 2×2 shifted for structures and 3×3 shifted for energies, which are extrapolated from a Gaussian smearing of 0.2 eV. Each energy had a search for lower electronic states. rev-vdW-DF2's also tested for a magnet, and the other methods have spin only where it found one. Wavenumbers are with the slab held still, so by the reduced mass the stretch of a bond to one of its atoms is too low, by up to about half where that atom is much the lighter. Reactants and products are each at their lowest found, and apart, from runs that aren't among those timed here. Atoms count as bonded within 1.22 times the sum of their covalent radii plus 0.1 Å, and hollows of different stacking aren't told apart.", "search": "The learned potential PET-MAD began 18 scans and 40 guesses with the bonds half made, and refined the lowest, which it also tried at 24 other places. Another learned potential climbed from 32 copies of the lowest tops. A second search began from a low pose of Ti(CH3)CpCl2* that DFT had relaxed. DFT tried 3 of the lowest paths, and a lower one may exist. Moves between sites and conformers are taken to be faster than the step. One calculator jumped between all these structures, which is the likely cause of any warning on its trajectory's energy.", "known_errors": ["Against 15 barriers of small molecules on Ru, Rh, Ir and NiAl, derived from measurements (three are those of functionals that match molecular beams, one of them RPBE), the mean absolute error was 0.41 eV (46% of the mean size) in rev-vdW-DF2, 0.50 (55%) in r²SCAN+rVV10, 0.35 (39%) in optB88-vdW and 0.16 (18%) in RPBE. On average rev-vdW-DF2 put the 7 from the gas 0.56 eV (77%) too low, the 5 splittings on the surface 0.29 eV (31%) too low and the 3 recombinations 0.28 eV (22%) too high. In rev-vdW-DF2, 29 differences between them of over 0.2 eV (0.87 on average) were 58% off, and 86% had the right sign. So rev-vdW-DF2 missed our pass mark (0.2 eV and 25%, with differences under 50% off and 85% right in sign). RPBE met it. Trends between faces are barely tested. No measured case had a halogen, a precursor or a large ligand, or was on Mo or a silicide.", "In all 26 whole reactions that were checked against tabulated enthalpies (of metal halides, carbonyls and RuO₄), all four methods put the way from the gaseous precursor to the film too far uphill, by a mean 1.6 to 1.9 eV a molecule (47% to 57% of the mean size). Their spread doesn't show this error, and how it's shared among the steps is unknown.", "A random 162 steps were searched again on PET-MAD alone, about three times as hard and from another seed. In rev-vdW-DF2 its top was over 0.1 eV lower (about 14% of a typical barrier) in 24, and that much higher in 11. Only 10 of the lower ones were converged saddles that lead to the products, and those were at most 0.5 eV lower.", "As a test of the program alone, VASP made r²SCAN+rVV10 single points on the same structures for 1099 steps of smaller fragments without spin. Its barriers differed from our DFT code's by a mean 0.004 eV (0.6% of their mean size), and by at most 0.03."], "outcome": "The top is a saddle that was converged on DFT's forces, with a negative curvature along its mode. DFT relaxations from its two sides gave the structures before and after it. Those could stop at 0.05 eV/Å, so either may be a shelf and no true minimum.", "top_above_the_reactants_eV": {"r²SCAN+rVV10": 0.61, "optB88-vdW": 0.72, "RPBE": 0.58}, "reaction_energy_eV": {"rev-vdW-DF2": -0.64, "r²SCAN+rVV10": -0.82, "optB88-vdW": -0.66, "RPBE": -1.03, "range": "0.39 eV, 50% of their mean size (0.18 eV without RPBE)", "signs": "agree"}, "rates": {"about": "By transition-state theory, at kT/h over the highest in free energy of the top and the two sides, with no tunnelling, diffusion or count of equivalent paths. Where two fragments meet, a constant is per site, and is to be multiplied by both coverages. The adsorbate's atoms vibrate harmonically on a rigid slab, with imaginary modes and those under 50 cm⁻¹ raised to that, which understates the entropy of what is loosely bound.", "°C": [200, 300, 400], "forward": {"rev-vdW-DF2_zero_point_change_to_the_top_eV": -0.06, "rev-vdW-DF2_prefactor_over_the_top_at_300_°C_per_s": "1.2e+14", "log10_rate_constant_per_s": {"rev-vdW-DF2": [6.9, 8.2, 9.2], "r²SCAN+rVV10": [8.2, 9.3, 10.0], "optB88-vdW": [7.0, 8.3, 9.2], "RPBE": [8.5, 9.5, 10.3], "range": [1.6, 1.3, 1.1], "range_without_RPBE": [1.3, 1.1, 0.8]}}, "backward": {"rev-vdW-DF2_zero_point_change_to_the_top_eV": -0.1, "rev-vdW-DF2_prefactor_over_the_top_at_300_°C_per_s": "5.4e+12", "log10_rate_constant_per_s": {"rev-vdW-DF2": [-0.8, 1.6, 3.3], "r²SCAN+rVV10": [-1.5, 1.0, 2.8], "optB88-vdW": [-0.9, 1.5, 3.2], "RPBE": [-3.4, -0.5, 1.5], "range": [2.6, 2.1, 1.8], "range_without_RPBE": [0.7, 0.6, 0.5]}}}, "in_rev-vdW-DF2": {"apart": {"Ti(CH3)CpCl2*": "Ti to 4 Al and 1 Ti; C to 1 Al (×3); Cl to 1 Al (×2)", "TiCpCl2*": "Ti to 4 Al and 1 Ti; Cl to 1 Al (×2)", "CH3*": "C to 1 Al"}, "along_the_path": {"before": {"eV_against_the_top_on_the_structures_mesh": -0.74, "parting_Ti1–C2_Å": 2.35, "bonded": "Ti to 4 Al and 1 Ti; C to 1 Al (×3); Cl to 1 Al (×2)"}, "top": {"eV_against_the_top_on_the_structures_mesh": 0.0, "parting_Ti1–C2_Å": 3.97, "bonded": "Ti to 4 Al and 1 Ti; C to 2 Al; C to 1 Al; Cl to 1 Al (×2)"}, "after": {"eV_against_the_top_on_the_structures_mesh": -0.36, "parting_Ti1–C2_Å": 4.61, "bonded": "Ti to 4 Al and 1 Ti; C to 1 Al (×2); Cl to 1 Al (×2)"}}, "at_the_top": {"bonds_to_the_slab_Å": {"Ti1–Ti(s)": [2.62], "Ti1–Al(s)": [2.78, 2.79, 2.95, 2.99], "C2–Al(s)": [2.19, 2.27], "C8–Al(s)": [2.31], "Cl16–Al(s)": [2.43], "Cl17–Al(s)": [2.71]}, "own_bonds_Å": {"Ti1–C8": 2.55, "C6–C8": 1.46, "Ti1–H9": 2.14, "C8–C10": 1.46, "C10–C12": 1.38, "C6–C14": 1.4, "C12–C14": 1.43, "Ti1–Cl16": 2.44, "Ti1–Cl17": 2.32}, "bader_charge_e": -1.97, "bader_charges_e": {"Ti1": 1.07, "C2": -0.88, "C6": -0.18, "C8": -0.47, "C10": -0.11, "C12": -0.03, "C14": -0.13, "Cl16": -0.77, "Cl17": -0.7}, "work_function_eV": {"clean": 4.3, "with_it": 4.19}, "d_band_centre_of_the_bonded_atoms_when_clean_eV": 1.23, "moment_of_the_cell_μB": 0.88, "largest_move_of_a_slab_atom_Å": 0.15, "wavenumbers_cm-1": "84i 43 56 69 85 103 107 111 116 124 130 147 156 171 190 197 284 325 335 412 554 574 609 716 740 787 808 833 867 879 935 1004 1050 1061 1100 1165 1192 1276 1348 1368 1373 1389 1465 2839 2843 2930 3008 3102 3108 3131 3138", "structure_Å": "Ti1 0.00 0.00 1.32; C2 -2.98 2.58 1.73; H3 -3.94 2.18 2.12; H4 -2.26 2.10 2.41; H5 -2.98 3.67 1.91; C6 2.91 1.61 2.44; H7 3.39 0.63 2.46; C8 1.47 1.81 2.36; H9 0.83 1.12 2.95; C10 1.27 3.25 2.58; H11 0.30 3.74 2.64; C12 2.50 3.85 2.72; H13 2.68 4.92 2.85; C14 3.52 2.85 2.64; H15 4.59 3.02 2.76; Cl16 1.53 -1.57 2.38; Cl17 -1.89 -0.81 2.41; Ti(s) -0.25 0.03 -1.29; Al(s) -1.63 -2.09 0.03; Al(s) 1.09 2.27 0.13; Al(s) 1.15 -2.19 0.06; Al(s) -1.64 2.16 0.05; Al(s) -4.33 2.15 -0.04"}}, "doubts": ["Some of these results are doubtful; see the notes after them."], "notes_on_the_results": {"doubts": ["TiCpCl2* has a moment in r²SCAN+rVV10 that differs from rev-vdW-DF2's by over 2 μB, so that energy may include the slab's own magnetism.", "The top has a moment in r²SCAN+rVV10 that differs from rev-vdW-DF2's by over 2 μB, so that energy may include the slab's own magnetism."]}, "run_times": ["a search for a fragment's poses with the learned potential PET-MAD (101 atoms): 736 s on 16 vCPUs (AMD EPYC).", "a search for a step's saddles with the learned potential PET-MAD, 2 runs (101 atoms): 1,949 to 2,496 s each on 16 vCPUs (AMD EPYC, Intel Xeon).", "rev-vdW-DF2 search for a saddle and its ends in our DFT code, with the learned potential PET-MAD choosing the steps, 3 runs (101 atoms): 256 to 1,505 s each on 16 vCPUs (AMD EPYC, Intel Xeon).", "rev-vdW-DF2 relaxation of a slab in our DFT code (84 atoms): 22 s on 16 vCPUs (AMD EPYC).", "rev-vdW-DF2 single point on a slab in our DFT code, with a search for lower electronic states, 2 runs (84 atoms): 15 to 220 s each on 16 vCPUs (AMD EPYC).", "r²SCAN+rVV10 single point on a slab in our DFT code, with a search for lower electronic states (84 atoms): 85 s on 16 vCPUs (AMD EPYC).", "optB88-vdW single point on a slab in our DFT code, with a search for lower electronic states (84 atoms): 29 s on 16 vCPUs (AMD EPYC).", "RPBE single point on a slab in our DFT code, with a search for lower electronic states (84 atoms): 21 s on 16 vCPUs (AMD EPYC).", "searches for saddles and their ends with a learned potential, and not DFT (101 atoms): 9 s on one shared H100.", "rev-vdW-DF2 single point on a slab in our DFT code, with a search for lower electronic states (101 atoms): 358 s on 32 vCPUs (Intel Xeon).", "r²SCAN+rVV10 single point on a slab in our DFT code, with a search for lower electronic states (101 atoms): 1,146 s on 32 vCPUs (Intel Xeon).", "optB88-vdW single point on a slab in our DFT code, with a search for lower electronic states (101 atoms): 104 s on 32 vCPUs (AMD EPYC).", "RPBE single point on a slab in our DFT code, with a search for lower electronic states (101 atoms): 176 s on 32 vCPUs (Intel Xeon).", "rev-vdW-DF2 force constants of an adsorbate by finite differences in our DFT code, 3 runs (101 atoms): 554 to 2,001 s each on 16 vCPUs (AMD EPYC, Intel Xeon)."]}